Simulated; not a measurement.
{"property": "adsorption energy", "adsorbate": "aniline", "adsorbate_name": "aniline", "adsorbate_formula": "C6H7N", "surface": "bare ZrN(100)", "series": ["Adsorption of aniline on the bare (100) faces of cubic nitrides and carbides, changing the compound"], "definition": "The energy of the slab with one adsorbate, less those of the relaxed clean slab and the free adsorbate, so that a negative one means binding. It has no zero-point, thermal or spin–orbit term.", "method": "Plane-wave PAW DFT in our DFT code, with a dipole correction and Gaussian smearing of 0.2 eV, extrapolated to none. r²SCAN+rVV10 relaxed the slabs at a cutoff of 570 eV with a shifted 2×2 mesh, and their energies are single points with a Γ-centred 3×3 mesh. rev-vdW-DF2 and vdW-DF2 each relaxed the lowest structure and its references again, with no search of its own (so a looser form may be lower in it) and with the slab scaled to its own lattice, at 510 eV (570 for vdW-DF2). VASP 6.6.1 repeated the main single points at 600 eV, from two starts of the spins and with a free moment. Its slabs had real-space projectors, and each of their starts began with a rough run in RPBE. The free adsorbate is in a box, at Γ with 0.01 eV of smearing, relaxed from a conformer that the learned potential OrbMol chose. Our DFT code's cutoffs are the middle of a smooth edge, and its single points have its search for lower electronic states. The slab's runs have no spin.", "slab": "The slab was cut from the bulk crystal, with 4 atomic layers. The lowest 2 are held at the bulk's places. Its cell has 52 Zr and 52 N, and one adsorbate on one side, which is 0.73 per nm².", "search": "The learned potential PET-MAD with D3 and another learned potential proposed poses from 240 starts and 64 further moves. DFT took a few steps in 10 trials, and went on to relax 4. The search was for the whole molecule, and didn't look for its reactions, whose products may lie much lower. Starts were put in contact, so a barrier may lie between the gas and a structure here.", "known_errors": "Against 5 measured energies of small molecules on RuO₂, IrO₂ and TiN, r²SCAN+rVV10 failed our check. It missed them by 0.47 eV on average (41% of their mean), mostly binding too strongly. The other methods' errors in the energies were 31% in rev-vdW-DF2, 17% in vdW-DF2 and 36% in RPBE. Against the RPA on its own structures, on Cu, Ru, Mo and TiN, r²SCAN+rVV10 bound molecules more strongly by 0.42 eV on average (44%, in 38 cases), and atoms and radicals by 0.45 eV (12%, in 17). rev-vdW-DF2 did so by 21% and 13%. In 70 random cases, two searches that were at least as thorough as this one differed by over 0.05 eV in five (by up to 1.2 eV, or about 50%), and in a sixth only one of them found a minimum with the molecule whole. So a lower structure is missed in a few per cent or more. In 25 cases, 1.3 to 2 times the area moved the energy by 0.02 eV on average (1%), and 0.19 at most. On ten metallic faces two more held layers moved CO's and O's energies by 0.06 eV on average (2%), and by 0.13 at most.", "adsorption_energy_eV": {"r²SCAN+rVV10": -1.68, "rev-vdW-DF2": -1.45, "vdW-DF2": -1.18, "r²SCAN+rVV10 in VASP": -1.69}, "agreement": "The 3 functionals agree on the sign. They span 0.50 eV, or 30% of r²SCAN+rVV10's value.", "log10_of_the_desorption_rate_per_s": {"about": "Only an estimate, which takes the binding energy for the barrier. Its prefactor of 1e16 per second is assumed, and could be off by two or three powers of ten. Each 0.1 eV of error in the energy is about another, and r²SCAN+rVV10 mostly binds too strongly, so the true rate is probably higher, and may lie outside the range. A reaction may come first.", "150 °C": {"r²SCAN+rVV10": -4, "range_over_the_functionals": [-4, 2]}, "300 °C": {"r²SCAN+rVV10": 1, "range_over_the_functionals": [1, 6]}}, "in_r²SCAN+rVV10": {"geometry": {"about": "A bond here is a distance within 0.4 Å of the sum of two covalent radii, or 0.3 Å with H.", "binding": "Its N is bonded to 1 Zr of the surface; 1 of its C is bonded to 1 Zr of the surface.", "bonds_to_the_surface": {"adsorbate N (which had bonds to 1 C and 2 H) to surface Zr (which had 5 N among its neighbours)": {"ang": [2.5], "bond_index_ICOBI": [0.25]}, "adsorbate C (which had bonds to 2 C and 1 H) to surface Zr (which had 5 N among its neighbours)": {"ang": [2.82], "bond_index_ICOBI": [0.11]}}, "height_of_its_lowest_N_over_the_outermost_N_and_Zr_ang": 2.47, "its_most_changed_bonds_free_and_adsorbed_ang": {"C–N": [[1.39, 1.418]], "C–C": [[1.39, 1.417], [1.386, 1.412], [1.386, 1.4], [1.399, 1.392]]}, "largest_move_in_the_slab_but_for_H_ang": {"N": 0.12}, "shortest_distance_to_its_periodic_images_ang": 6.37}, "parts_of_the_energy_eV": {"straining_the_slab": 0.22, "straining_the_adsorbate": 0.1, "between_its_periodic_images_without_the_slab": 0.0, "joining_the_two_in_those_shapes": -2.0}, "rVV10's_term_within_the_whole_eV": -0.61, "bader_charges_e": {"net_on_the_adsorbate's_atoms": -0.4, "at_its_closest_bonds_before_and_after": {"adsorbate N (which had bonds to 1 C and 2 H)": [-1.15, -1.19], "adsorbate C (which had bonds to 2 C and 1 H)": [-0.02, -0.11], "surface Zr (which had 5 N among its neighbours)": [1.99, 2.06]}}, "dipole_of_the_free_adsorbate_debye": 1.7, "work_function_clean_and_covered_eV": [2.29, 2.19], "d_band_centre_of_the_clean_site_from_the_fermi_level_eV": {"Zr": 1.4}, "other_relaxed_structures": [{"binding": "5 of its C are each bonded to 1 Zr of the surface.", "closest_bonds": ["adsorbate C (which had bonds to 2 C and 1 H) to surface Zr (which had 5 N among its neighbours), 2.40 Å", "adsorbate C (which had bonds to 2 C and 1 H) to surface Zr (which had 5 N among its neighbours), 2.42 Å"], "energy_from_the_same_zero_eV": -1.63}], "structure": {"about": "In Å, from the slab's nearest atom, with z along the outward normal.", "cell_ang": [[11.67, 0.0, 0.0], [0.0, 11.67, 0.0], [0.0, 0.0, 28.0]], "adsorbate": ["N -0.09 -0.18 2.49", "C 0.50 -1.44 2.74", "C 1.90 -1.54 2.72", "C 2.50 -2.81 2.75", "C 1.70 -3.97 2.80", "C 0.31 -3.85 2.86", "C -0.30 -2.58 2.84", "H 0.42 0.59 2.90", "H -1.07 -0.13 2.76", "H 2.49 -0.64 2.73", "H 3.58 -2.89 2.83", "H 2.16 -4.95 2.88", "H -0.31 -4.74 2.96", "H -1.38 -2.48 2.93"], "nearest_atoms_of_the_slab": ["Zr 0.00 0.00 0.00", "Zr 2.68 -1.81 0.02", "N 2.26 0.46 0.08", "N 0.46 -2.26 -0.04", "N -2.24 -0.46 0.09", "Zr 0.90 -4.49 0.00", "Zr -1.78 -2.70 -0.04", "N -1.34 -4.95 0.08", "N 3.17 -4.08 0.02", "N -0.44 2.24 0.09", "N 1.36 -6.74 0.08", "N 4.95 -1.36 0.09", "Zr 5.40 -3.60 -0.06", "Zr 3.60 -6.30 -0.06", "Zr 4.50 0.89 -0.05", "Zr -2.69 1.79 -0.06", "Zr 1.81 2.69 -0.05"]}}, "as_the_other_functionals_relaxed_it": {"rev-vdW-DF2": {"lattice_longer_by_percent": 0.0, "bond_from_its_N_to_Zr_ang": 2.51}, "vdW-DF2": {"lattice_longer_by_percent": 2.4, "binding": "Its N is bonded to 1 Zr of the surface.", "bond_from_its_N_to_Zr_ang": 2.58}}, "orbital_levels_from_the_vacuum_eV": {"about": "An empty level within 1.2 eV of the vacuum is left out.", "r²SCAN+rVV10": {"free_adsorbate": {"highest_filled": -5.13}}}, "runs_below": "They are those on the slab with its adsorbate, and any that ran out of memory. The references' had like inputs, and are left out with their warnings. The first steps were stopped after six on purpose, which our DFT code can call a failure.", "run_times": ["relaxations with a learned potential, and not DFT (118 atoms): 32 s on one shared H100.", "search for poses with the learned potential PET-MAD-S 1.6.0 and D3 (118 atoms): 1,475 s on 16 vCPUs (AMD EPYC).", "r²SCAN+rVV10 first steps from several poses in our DFT code, 3 runs (118 atoms): 1,405 to 1,790 s each on 8 vCPUs (AMD EPYC, Intel Xeon).", "r²SCAN+rVV10 relaxation in our DFT code, 4 runs (118 atoms): 1,122 to 2,082 s each on 8 vCPUs (AMD EPYC, Intel Xeon).", "r²SCAN+rVV10 single point in our DFT code, 2 runs (118 atoms): 279 to 872 s each on 16 vCPUs (AMD EPYC, Intel Xeon).", "rev-vdW-DF2 relaxation in our DFT code (118 atoms): 571 s on 8 vCPUs (AMD EPYC).", "rev-vdW-DF2 single point in our DFT code (118 atoms): 144 s on 16 vCPUs (Intel Xeon).", "vdW-DF2 relaxation in our DFT code (118 atoms): 1,252 s on 8 vCPUs (Intel Xeon).", "vdW-DF2 single point in our DFT code (118 atoms): 183 s on 16 vCPUs (AMD EPYC)."]}